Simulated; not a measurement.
{"formula": "CeSiO4", "space_group": "I4_1/amd", "property": "point defect", "of": {"defect": "interstitial Ce"}, "method": {"name": "r²SCAN supercell at one k-point, searched from several starting structures in PBEsol, corrected for its size, and set against HSE06's band edges", "program": "VASP 6.6.1, with our DFT code for the band edges and the permittivity, and pydefect 0.10.1 for the correction"}, "notes": ["Charges from +4 to +2 were calculated, in a supercell of 72 atoms whose images lie 9.9 Å apart. There, at one mean-value k-point, away from Γ, VASP relaxed nine defect structures with PBEsol, and then, with r²SCAN, the best at each charge that the defect held. A relaxation stops, often at its first step in the second functional, once it is predicted to gain under 4 meV more in the first or 8 meV in the second, and that gain is counted. One that runs out of steps may have up to 50 meV left. The size correction (after Kumagai and Oba) uses a static permittivity of 16 to 22 by axis.", "Each charge's spin was chosen at a k-point that splits degenerate levels, and in PBEsol unless another came close there, so a higher one may be the true one. Only its likeliest places were calculated, so a lower one may have been missed. Only the nearest neighbours are listed, so longer bonds may be left out.", "The remaining notes are on the crystal's structure and ground state.", "The gap in r²SCAN is typically 20 to 30% too narrow, by our tests."], "caution": "Some of these results are doubtful; see the notes after them.", "values": {"stable_charges": null, "transition_levels": null, "formation_energy_with_fermi_level_at_valence_band_top_eV": null, "formation_energy_with_fermi_level_in_mid_gap_eV": null}, "structure": {"origin_choice": 2, "cell": {"a": 6.996, "c": 6.234}, "sites": [["Ce", "4a", 0, 0.75, 0.125], ["Si", "4b", 0, 0.25, 0.375], ["O", "16h", 0, 0.0712, 0.2066]], "relaxed_in": "r²SCAN", "starting_structure": "a measured one from the Crystallography Open Database"}, "ground_state": {"method": "r²SCAN", "program": "our DFT code", "energy_above_hull_meV_per_atom": 22, "magnetic_order": "none"}, "notes_on_the_results": {"notes": ["The band edges are HSE06's, by our DFT code, 3.2 eV apart. Aligned by the mean electrostatic potential, HSE06's valence-band top lies 0.69 eV below r²SCAN's, and its conduction-band bottom 0.70 eV above r²SCAN's, whose gap is 1.80 eV with the supercell's settings. Unless it is said below, a deep level stays put while those edges move, so its depth changes by that edge's shift.", "The defect's levels aren't settled, since at a charge of +3 a run didn't finish or didn't settle.", "The study goes on without counting those runs of the defect, so none of the numbers below is settled. As the Fermi level rises through the gap, the defect's charge goes from +4 to +3, then +1, then 0. (+4/+3) lies 1.92 eV above the valence-band top and 1.25 eV below the conduction-band bottom. (+3/+1) isn't settled: at a charge of +1, its electron might trap itself in so polar a crystal, and no distortion that would trap it was calculated. (+1/0) isn't settled: at a charge of +1, its electron might trap itself in so polar a crystal, and no distortion that would trap it was calculated. It isn't known whether the defect can turn negative.", "At a charge of +4, it has 6 O at 2.14 to 2.35 Å. At a charge of +3, with one unpaired electron and 85% of the atoms' spin on four Ce, it has 6 O at 2.16 to 2.39 Å. At a charge of +2, it has 4 O at 1.97 to 2.27 Å, and one Si atom has moved 1.2 Å away from it.", "Formation energy, not settled: 0.50 eV with the Fermi level in mid-gap (−5.86 eV at the valence-band top and 5.01 eV or less at the conduction-band bottom), under the conditions of growth that favour the defect most, with a chemical potential, counted from the element at 0 K, of −6.04 eV for Ce, in equilibrium with solid CeO₂ from the Materials Project, solid SiO₂ from the Materials Project and solid Ce₂Si₂O₇. Under the conditions that favour it least, it costs 2.92 eV more. Where the energy is below zero, the defect would form until it had moved the Fermi level. These energies put the crystal 22 meV per atom above its competing phases of other formulas, which is within the functional's error, so it is taken as level with them, which narrows the chemical potentials' range or fixes them.", "At a charge of +3 the defect can capture a hole from the valence-band top, which frees 1.92 eV. Its luminescence isn't settled, since its levels aren't, so these numbers are only for information. The atoms then move, by 0.9 amu^½ Å in mass-weighted distance, and give 0.48 eV to phonons, so the emission peaks at 1.44 eV. Of that relaxation, 0.34 eV is the correction for the cell's size, mostly for the ions' polarisation beyond it. The motion and its forces are only those within the cell. By the forces that set off that motion, the phonons' mean energy is 78 meV, and so the Huang–Rhys factor is 6.1. That makes the band 0.46 eV wide at half its height in the cold, and 0.48 eV at 300 K. The two states' parabolas cross 1.1 eV up, which is the classical barrier to capture without light. Any error in HSE06's gap passes into these energies.", "At a charge of +3 at least one starting structure didn't settle, or rearranged the whole cell, and is left out. Where Ce has a partly filled d or f shell, its levels are less sure, since r²SCAN misplaces such a shell. Much of the conduction-band bottom lies on Ce, whose 4f levels r²SCAN misplaces, so the defect's levels are less sure than usual.", "These further numbers aren't settled. With a calculated band mass of 14 free-electron masses, a hydrogen-like model would bind the electron at a charge of +1 by roughly 2 eV, though it doesn't hold for so tight an orbit."], "on_the_method": {"known_error": "This sort of defect wasn't checked systematically, but donors' levels deeper than 0.1 eV were 0.4 eV from measured ones on average, and anion vacancies' 0.6 eV; formation energies were 0.5 eV off for Schottky and Frenkel pairs, nearly all in halides, and a like calculation of neutral oxygen vacancies was 0.8 eV off."}}, "run_times": {"this_property": ["Our DFT code, r²SCAN single point (12 atoms, 4×4×4 k-mesh): 7 s on 4 vCPUs (Intel Xeon 6975P-C).", "Our DFT code, HSE06 single point with band energies (12 atoms, 4×4×4 k-mesh, bands at 3 k-points): 31 s on 16 vCPUs (Intel Xeon).", "Our DFT code, r²SCAN single point with band energies (12 atoms, 5×5×5 k-mesh, bands at 4 k-points): 8 s on 4 vCPUs (Intel Xeon).", "Our DFT code, r²SCAN DFPT Γ-point phonons, permittivity and Born charges with their ground state (12 atoms, 5×5×5 k-mesh, 6×6×6 k-mesh for the field's response in a reduced basis, 12×12×12 k-mesh for the sum of the electric susceptibility): 4.5 min on 16 vCPUs (Intel Xeon).", "pydefect, finite-size charge corrections, 13 runs: 1 to 4 s each on 4 vCPUs (AMD EPYC), summing to 32 s.", "Its runs, timed or not, include those on the perfect crystal, and any on an element, but not those behind its hull of competing phases."]}}